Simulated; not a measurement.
{"formula": "SrY(BO3)2", "space_group": "R-3", "property": "electric field gradients and quadrupole couplings", "method": {"name": "r²SCAN", "program": "dft", "known_error": "In our tests on 74 crystals, none a known magnet or with a U, 83 quadrupole couplings lay typically 10% from the measured ones, but small ones can be far off, and in four salts with nearly degenerate d orbitals Fe's Mössbauer splittings were mostly 1.6 to 3 times too large."}, "notes": ["The gradients are for atoms at rest. Vzz is the tensor's principal value of largest size. A coupling is the size of eQVzz/h, for the isotope's tabulated quadrupole moment Q (Stone, IAEA, INDC(NDS)-0833, 2021).", "The gradients are those of the magnetic state, whose order, uneven filling of the orbitals or slight distortion can give a site a gradient or an asymmetry that the structure's symmetry forbids. Where it makes a site's atoms differ, the largest is given. An NQR line leaves out the hyperfine field of that order, which would split it.", "The remaining notes are on the crystal's structure and ground state.", "r²SCAN can give a metal moments that are too large, or that the real one lacks, and can choose the wrong order."], "caution": "Some of these results are doubtful; see the notes after them.", "values": {"sites": {"Sr": {"Vzz_1e21_V_per_m2": -2.78, "asymmetry": 0.0, "isotope": "87Sr", "quadrupole_coupling_size_MHz": 20.5, "highest_NQR_line_MHz": 3.42}, "Y": {"Vzz_1e21_V_per_m2": -3.54, "asymmetry": 0.0}, "B": {"Vzz_1e21_V_per_m2": 2.71, "asymmetry": 0.0, "Vzz_axis": "along c", "isotope": "11B", "quadrupole_coupling_size_MHz": 2.66, "highest_NQR_line_MHz": 1.33}, "O": {"Vzz_1e21_V_per_m2": 2.72, "asymmetry": 0.79, "isotope": "17O", "quadrupole_coupling_size_MHz": 1.68, "highest_NQR_line_MHz": 0.461}}}, "structure": {"cell": {"a": 5.124, "c": 17.568}, "sites": [["Sr", "3a", 0, 0, 0], ["Y", "3b", 0, 0, 0.5], ["B", "6c", 0, 0, 0.244], ["O", "18f", 0.0295, 0.2804, 0.2445]], "relaxed_in": "r²SCAN", "starting_structure": "a calculated one from the Alexandria database"}, "ground_state": {"method": "r²SCAN", "program": "dft", "energy_above_hull_meV_per_atom": 117, "magnetic_order": "ferromagnetic", "kind_of_order_is_decided_in_this_method": false}, "notes_on_the_results": {"notes": ["By Löwdin's projections, B's p orbital along the axis of Vzz holds 0.53 electrons, and the two across it 0.64 each on average. These counts move charge from anions to cations, so they compare only between sites with like neighbours, and to about 0.03 electron. In our tests an imbalance of under 0.2 electron followed the gradient poorly.", "At Sr, Y and O, a coarser mesh of k-points may change the gradient by up to a quarter, or by 0.04 × 10²¹ V/m² where it is small.", "The remaining notes are on the crystal's structure and ground state.", "The magnetic order is undecided, since a rougher run with opposed spins, which are slight within the atomic spheres, ended near or below parallel spins and wasn't followed up.", "The crystal's carriers and moments are those of holes in its anions' p bands. A functional without exact exchange spreads such holes too far, and so can a hybrid on the same symmetric structure. A real crystal would probably trap them, on single anions or in bonds between two, and not be a magnetic metal."]}, "run_times": {"this_property": ["r²SCAN single point with electric field gradients, 2 runs (10 atoms, spin-polarised): 34 s (1,568 k-points) and 63 s (3,584 k-points) on 16 vCPUs (AMD EPYC).", "r²SCAN single point (10 atoms, 700 k-points, spin-polarised): 26 s on 16 vCPUs (AMD EPYC).", "Together these used 33 vCPU-minutes."]}}